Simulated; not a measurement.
{"step": "Ta((CH3)3CN)(N(CH3)2)* → Ta(N(CH3)2)* + (CH3)3CN*", "face": "ε-TaN(10-11)", "about": "Part of a network of reactions for the thermal atomic layer deposition of TaN on itself. The slab was cut from the crystal at rev-vdW-DF2's lattice (a = 5.210, c = 2.913 Å), and is 9.2 Å thick, with its lowest 58% of atoms held and N outermost. In rev-vdW-DF2 it had the lowest surface energy of 12 endings with the film's own formula, of 4 low-index faces that aren't polar, each in its smallest cell. In rev-vdW-DF2's tests of this slab with Cl, CO and an adatom, a finer k-mesh than the energies' moved an energy of adsorption by up to 0.02 eV (0.7%), a wider cell (where the site was the same) by 0.006 eV (0.3%), and more held layers by 0.03 eV (1.1%), where the percentages are of those energies' mean size. Vibrations are taken on a rigid slab, so by the reduced mass the stretch of a bond to one of its N, other than H's, can be a quarter or more too low. The film is taken to be this form of the crystal, though it may grow in another, or be amorphous.", "method": "Plane-wave PAW DFT in our DFT code. rev-vdW-DF2 made the structures and vibrations, from starts that learned potentials proposed, and r²SCAN+rVV10, optB88-vdW and RPBE are single points on those structures. optB88-vdW is close kin to rev-vdW-DF2, so their agreement shows little, and RPBE has no dispersion, so it binds large fragments too weakly. A star marks what is adsorbed. Each fragment is alone in its cell on a clean face, where a film that grows is crowded and rough. Energies are electronic, with no zero-point energy unless they say so. The slab is Ta48N48, with its lowest 56 atoms held, in a cell of 1.12 nm² by 27.5 Å, with a dipole correction. Its k-mesh is 2×2 shifted for structures and 3×3 shifted for energies, which are extrapolated from a Gaussian smearing of 0.2 eV. Each energy had a search for lower electronic states. rev-vdW-DF2's also tested for a magnet, and the other methods have spin only where it found one. Wavenumbers are with the slab held still, so by the reduced mass the stretch of a bond to one of its atoms is too low, by up to about half where that atom is much the lighter. Reactants and products are each at their lowest found, and apart, from runs that aren't among those timed here. Atoms count as bonded within 1.22 times the sum of their covalent radii plus 0.1 Å, and hollows of different stacking aren't told apart.", "search": "The learned potential PET-MAD began 18 scans and 40 guesses with the bonds half made, and refined the lowest, which it also tried at 24 other places. Another learned potential climbed from 32 copies of the lowest tops. DFT tried 1 of the lowest paths, and a lower one may exist. Moves between sites and conformers are taken to be faster than the step. One calculator jumped between all these structures, which is the likely cause of any warning on its trajectory's energy.", "known_errors": ["Against 15 barriers of small molecules on Ru, Rh, Ir and NiAl, derived from measurements (three are those of functionals that match molecular beams, one of them RPBE), the mean absolute error was 0.41 eV (46% of the mean size) in rev-vdW-DF2, 0.50 (55%) in r²SCAN+rVV10, 0.35 (39%) in optB88-vdW and 0.16 (18%) in RPBE. On average rev-vdW-DF2 put the 7 from the gas 0.56 eV (77%) too low, the 5 splittings on the surface 0.29 eV (31%) too low and the 3 recombinations 0.28 eV (22%) too high. In rev-vdW-DF2, 29 differences between them of over 0.2 eV (0.87 on average) were 58% off, and 86% had the right sign. So rev-vdW-DF2 missed our pass mark (0.2 eV and 25%, with differences under 50% off and 85% right in sign). RPBE met it. Trends between faces are barely tested. No measured case had a halogen, a precursor or a large ligand, or was on Mo or a silicide.", "In all 26 whole reactions that were checked against tabulated enthalpies (of metal halides, carbonyls and RuO₄), all four methods put the way from the gaseous precursor to the film too far uphill, by a mean 1.6 to 1.9 eV a molecule (47% to 57% of the mean size). Their spread doesn't show this error, and how it's shared among the steps is unknown.", "A random 162 steps were searched again on PET-MAD alone, about three times as hard and from another seed. In rev-vdW-DF2 its top was over 0.1 eV lower (about 14% of a typical barrier) in 24, and that much higher in 11. Only 10 of the lower ones were converged saddles that lead to the products, and those were at most 0.5 eV lower.", "As a test of the program alone, VASP made r²SCAN+rVV10 single points on the same structures for 1099 steps of smaller fragments without spin. Its barriers differed from our DFT code's by a mean 0.004 eV (0.6% of their mean size), and by at most 0.03."], "outcome": "The top is a saddle that was converged on DFT's forces, with a negative curvature along its mode. DFT relaxations from its two sides gave the structures before and after it. Those could stop at 0.05 eV/Å, so either may be a shelf and no true minimum.", "top_above_the_reactants_eV": {"rev-vdW-DF2": 0.99, "r²SCAN+rVV10": 1.03, "optB88-vdW": 1.03, "RPBE": 0.97, "range": "0.06 eV, 6% of their mean size (0.04 eV without RPBE)"}, "reaction_energy_eV": {"rev-vdW-DF2": 0.23, "r²SCAN+rVV10": 0.26, "optB88-vdW": 0.3, "RPBE": -0.05, "range": "0.35 eV, 167% of their mean size (0.07 eV without RPBE)", "signs": "differ, but only by RPBE's"}, "rates": {"about": "By transition-state theory, at kT/h over the highest in free energy of the top and the two sides, with no tunnelling, diffusion or count of equivalent paths. Where two fragments meet, a constant is per site, and is to be multiplied by both coverages. The adsorbate's atoms vibrate harmonically on a rigid slab, with imaginary modes and those under 50 cm⁻¹ raised to that, which understates the entropy of what is loosely bound.", "°C": [200, 300, 400], "forward": {"rev-vdW-DF2_zero_point_change_to_the_top_eV": -0.05, "rev-vdW-DF2_prefactor_over_the_top_at_300_°C_per_s": "1.6e+13", "log10_rate_constant_per_s": {"rev-vdW-DF2": [3.2, 4.9, 6.2], "r²SCAN+rVV10": [2.7, 4.6, 5.9], "optB88-vdW": [2.6, 4.5, 5.8], "RPBE": [3.4, 5.1, 6.4], "range": [0.8, 0.6, 0.6], "range_without_RPBE": [0.6, 0.4, 0.4]}}, "backward": {"rev-vdW-DF2_zero_point_change_to_the_top_eV": -0.02, "rev-vdW-DF2_prefactor_over_the_top_at_300_°C_per_s": "9.5e+11", "log10_rate_constant_per_s": {"rev-vdW-DF2": [4.1, 5.5, 6.4], "r²SCAN+rVV10": [4.0, 5.4, 6.4], "optB88-vdW": [4.3, 5.7, 6.6], "RPBE": [1.4, 3.2, 4.5], "range": [2.9, 2.5, 2.1], "range_without_RPBE": [0.3, 0.3, 0.2]}}}, "in_rev-vdW-DF2": {"apart": {"Ta((CH3)3CN)(N(CH3)2)*": "Ta to 1 N and 4 Ta; N to 1 Ta (×2)", "Ta(N(CH3)2)*": "Ta to 2 N and 4 Ta", "(CH3)3CN*": "N to 3 Ta"}, "along_the_path": {"before": {"eV_against_the_top_on_the_structures_mesh": -0.4, "parting_Ta1–N15_Å": 2.2, "bonded": "Ta to 2 N and 4 Ta; C to 1 Ta; H to 1 Ta; N to 2 Ta"}, "top": {"eV_against_the_top_on_the_structures_mesh": 0.0, "parting_Ta1–N15_Å": 3.33, "bonded": "Ta to 2 N and 3 Ta; N to 2 Ta"}, "after": {"eV_against_the_top_on_the_structures_mesh": -0.31, "parting_Ta1–N15_Å": 4.15, "bonded": "Ta to 2 N and 4 Ta; N to 2 Ta"}}, "at_the_top": {"bonds_to_the_slab_Å": {"Ta1–N(s)": [2.02, 2.08], "Ta1–Ta(s)": [2.8, 2.87, 3.02], "N15–Ta(s)": [2.03, 2.18]}, "own_bonds_Å": {"C2–C6": 1.53, "C6–C7": 1.53, "C6–C11": 1.55, "C6–N15": 1.48, "Ta1–N20": 1.99, "C16–N20": 1.46, "N20–C21": 1.45}, "bader_charge_e": -0.12, "bader_charges_e": {"Ta1": 1.39, "C2": 0.01, "C6": 0.37, "C7": -0.01, "C11": -0.04, "N15": -1.32, "C16": 0.32, "N20": -1.15, "C21": 0.35}, "work_function_eV": {"clean": 4.28, "with_it": 3.23}, "d_band_centre_of_the_bonded_atoms_when_clean_eV": 0.9, "largest_move_of_a_slab_atom_Å": 0.18, "wavenumbers_cm-1": "39 45 53 60 66 93 104 111 139 152 180 193 212 249 266 269 282 295 325 342 347 387 456 479 530 604 756 876 888 912 929 940 989 1002 1043 1056 1114 1145 1147 1185 1192 1245 1330 1335 1363 1389 1402 1407 1413 1416 1422 1426 1438 1440 1441 1459 1470 2759 2863 2871 2872 2907 2909 2917 2934 2951 2957 2974 2988 2999 3002 3005", "structure_Å": "Ta1 0.00 0.00 1.02; C2 -3.86 0.25 2.54; H3 -4.06 0.34 3.62; H4 -3.19 -0.61 2.38; H5 -4.82 0.06 2.04; C6 -3.22 1.54 2.00; C7 -1.95 1.87 2.80; H8 -2.21 2.10 3.85; H9 -1.42 2.72 2.37; H10 -1.27 1.00 2.85; C11 -4.19 2.72 2.18; H12 -4.37 2.95 3.24; H13 -3.76 3.68 1.78; H14 -5.16 2.53 1.69; N15 -2.97 1.41 0.54; C16 0.43 -1.45 3.48; H17 0.05 -1.18 4.48; H18 1.23 -2.21 3.60; H19 -0.39 -1.94 2.92; N20 0.93 -0.28 2.76; C21 2.02 0.39 3.44; H22 2.34 1.27 2.87; H23 1.71 0.71 4.46; H24 2.89 -0.29 3.55; Ta(s) -2.00 0.50 -1.19; Ta(s) 0.11 -2.17 -0.86; N(s) 0.06 1.10 -0.74; Ta(s) 2.29 0.41 -0.52; N(s) -1.45 -1.13 0.18; Ta(s) -3.24 3.13 -0.50"}}, "doubts": ["Some of these results are doubtful; see the notes after them."], "notes_on_the_results": {"doubts": ["On a rigid slab the saddle has no imaginary mode, so its lowest one is left out of the rates."]}, "run_times": ["a search for a fragment's poses with the learned potential PET-MAD (120 atoms): 1,362 s on 16 vCPUs (Intel Xeon).", "a search for a step's saddles with the learned potential PET-MAD (120 atoms): 1,748 s on 16 vCPUs (AMD EPYC).", "rev-vdW-DF2 search for a saddle and its ends in our DFT code, with the learned potential PET-MAD choosing the steps (120 atoms): 2,953 s on 16 vCPUs (Intel Xeon).", "rev-vdW-DF2 relaxation of a slab in our DFT code (96 atoms): 72 s on 16 vCPUs (AMD EPYC).", "rev-vdW-DF2 single point on a slab in our DFT code, with a search for lower electronic states, 3 runs (96 to 120 atoms): 88 to 1,090 s each on 16 vCPUs (AMD EPYC, Intel Xeon).", "r²SCAN+rVV10 single point on a slab in our DFT code, with a search for lower electronic states, 2 runs (96 to 120 atoms): 280 to 418 s each on 16 vCPUs (AMD EPYC).", "optB88-vdW single point on a slab in our DFT code, with a search for lower electronic states, 2 runs (96 to 120 atoms): 127 to 132 s each on 16 vCPUs (AMD EPYC, Intel Xeon).", "RPBE single point on a slab in our DFT code, with a search for lower electronic states, 2 runs (96 to 120 atoms): 103 to 137 s each on 16 vCPUs (AMD EPYC, Intel Xeon).", "searches for saddles and their ends with a learned potential, and not DFT (120 atoms): 33 s on one shared H100.", "rev-vdW-DF2 force constants of an adsorbate by finite differences in our DFT code, 4 runs (120 atoms): 959 to 4,682 s each on 16 vCPUs (AMD EPYC, Intel Xeon)."]}